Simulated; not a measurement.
{"material": "amorphous B₀.₈Ba₀.₂O₁.₄ on monolayer WSe₂", "family": "amorphous insulators on monolayer channels", "design": {"channel": "WSe2", "host": "B", "guest": "Ba", "share": 0.2, "nitrogen": 0}, "what": "one periodic stack of amorphous B₀.₈Ba₀.₂O₁.₄ and monolayer WSe₂, with two interfaces", "formula": "Ba12W12B48H8O88Se24", "method": "A stack is periodic, with one perfect trigonal prismatic sheet of 12 formula units between the two faces of a film of the insulator. The film was melted and quenched alone by the learned potential PET-MAD, with every mass set to 25 u, and four hydrogens on each face, which extra anions balance (two H₂O in an oxide). Restraints kept it within 21 Å, the anions apart, and each hydrogen on an anion near its face. That potential, with D3's dispersion, laid the sheet on the film and set the stack's height. Then r²SCAN+rVV10 relaxed its atoms for up to about eight steps at Γ, and r²SCAN at one other k-point lined up the sheet and the film's middle by the potentials at their atoms. The insulator's edges are medians over 6 cells of the glass alone, which PET-MAD quenched and r²SCAN relaxed. They are from PBE0 with 1/ε∞ of exact exchange, in one snapshot of PET-MAD's zero-point and 300 K vibrations. The sheet is cut from the 2H crystal, as r²SCAN+rVV10 relaxes that. Its edges are the free sheet's in HSE06, each moved as spin–orbit coupling moves r²SCAN's. The code is our DFT code, but for the crystal, the spin–orbit shifts and the glass's ε∞, which are VASP's.", "check_against_measurements": {"summary": "This method failed its check, against 20 barriers for holes by photoemission on MoS₂ and WS₂ of one or more layers. A change of insulator was 1.31 eV off (root mean square), where 0.5 was allowed and predicting no change gives 1.28. The values were 1.0 eV off, and the worst, one each of TiO₂ and ZnO, 2.5 eV. Three changes of channel on silica were 0.95 eV off, against 0.57. Six conduction edges by internal photoemission were from 0.4 eV too low to 1.4 eV too high. These figures are from before hydrogen was tethered to the anions in the melt. The channel's gap, which the barrier for electrons subtracts, is unchecked, as are the density, the permittivity and the bonds.", "properties": {}}, "caveats": ["The barriers rest on the dipoles of the film's faces, which the potential and the assumed amount of hydrogen set, and the standard errors leave that out. The potential feels no long-range field, and nothing keeps a film unpolarised. So a stack's barriers are for the film's middle, between faces whose own can differ by 2 eV. An insulator that is grown on a sheet may meet it quite differently, and its screening of the sheet's gap isn't included.", "A stack has a gap if r²SCAN gives it over 0.3 eV at its one k-point. The others are averaged in, and the mean is unsound if they are the majority.", "By our own rule, a cell is partly crystallised if its cations' strongest Bragg peak is over half a perfect crystal's. Glassy ones have 0.15 to 0.4 of it, and some lie between.", "The hybrid's gaps of these glasses can miss those of real films by about 2 eV either way. Silica's is 9.9 eV against a measured 8.9 (Afanas'ev and Stesmans, 2000).", "The quick quench leaves defects in some films, such as molecules of water, or silicon with under four anions."], "this_stack": {"electron_barrier_ev": 3.055, "hole_barrier_ev": 3.568, "r2scan_gap_at_one_k_point_ev": 2.309}, "mean_of_all_stacks": {"electron_barrier_ev": 2.662, "hole_barrier_ev": 3.962, "percent_with_a_gap": 100.0}, "partly_crystallised": false, "strongest_bragg_peak_of_the_cations": 0.166, "closest_pair_across_without_hydrogen": {"atoms": "Se–O", "angstrom": 3.13}, "hydrogens_on_no_anion": 0, "oxygens_with_two_or_more_hydrogens": 0, "quench_ps": 15.0, "structure_from_learned_potential": {"lattice_angstrom": [[11.424, 0.0, 0.0], [-5.712, 9.894, 0.0], [0.0, 0.0, 28.734]], "sites_fractional": [["W", 0.1532, 0.6648, 0.058], ["Se", 0.8207, 0.3318, 0.9998], ["Se", 0.8191, 0.3323, 0.1156], ["W", 0.3208, 0.9985, 0.0572], ["Se", 0.9875, 0.6646, 0.9995], ["Se", 0.9861, 0.6658, 0.1153], ["W", 0.1529, 0.165, 0.0578], ["Se", 0.82, 0.8323, 0.9991], ["Se", 0.8198, 0.8317, 0.1146], ["W", 0.3195, 0.4989, 0.0589], ["Se", 0.9872, 0.166, 0.9998], ["Se", 0.9861, 0.1641, 0.1159], ["W", 0.4871, 0.8324, 0.0577], ["Se", 0.1528, 0.4973, 0.001], ["Se", 0.1523, 0.4985, 0.1165], ["W", 0.4871, 0.3323, 0.0577], ["Se", 0.1543, 0.9995, 0.9993], ["Se", 0.1531, 0.9969, 0.1144], ["W", 0.653, 0.6657, 0.057], ["Se", 0.3194, 0.3326, 0.001], ["Se", 0.3202, 0.3312, 0.1161], ["W", 0.8198, 0.999, 0.0574], ["Se", 0.4846, 0.6643, 0.0003], ["Se", 0.4883, 0.667, 0.1156], ["W", 0.6535, 0.1652, 0.0576], ["Se", 0.3199, 0.8306, 0.9998], ["Se", 0.3204, 0.8323, 0.1155], ["W", 0.8199, 0.4988, 0.0574], ["Se", 0.4874, 0.1659, 0.9996], ["Se", 0.4868, 0.1654, 0.1153], ["W", 0.9866, 0.8315, 0.0568], ["Se", 0.653, 0.4984, 0.9993], ["Se", 0.6533, 0.5004, 0.1146], ["W", 0.9861, 0.3313, 0.0583], ["Se", 0.6531, 0.9986, 0.9995], ["Se", 0.6537, 0.999, 0.1156], ["Ba", 0.1501, 0.6946, 0.3105], ["Ba", 0.6187, 0.3771, 0.4734], ["B", 0.5003, 0.2367, 0.7094], ["B", 0.8852, 0.0507, 0.4517], ["O", 0.8384, 0.632, 0.817], ["O", 0.2004, 0.6495, 0.4344], ["O", 0.0772, 0.9921, 0.5153], ["O", 0.3648, 0.8512, 0.4611], ["B", 0.033, 0.2861, 0.4321], ["O", 0.6097, 0.0374, 0.3908], ["B", 0.9394, 0.9075, 0.5991], ["B", 0.1536, 0.442, 0.8786], ["O", 0.7981, 0.6584, 0.4643], ["O", 0.1162, 0.3096, 0.6233], ["B", 0.4461, 0.6546, 0.231], ["O", 0.8052, 0.0478, 0.7983], ["B", 0.7333, 0.3376, 0.2322], ["Ba", 0.9957, 0.9822, 0.7877], ["O", 0.7904, 0.3934, 0.5372], ["O", 0.0429, 0.2614, 0.3861], ["O", 0.4431, 0.0209, 0.604], ["O", 0.4443, 0.6412, 0.3828], ["B", 0.9605, 0.4568, 0.8369], ["B", 0.1184, 0.9551, 0.2339], ["O", 0.4402, 0.6779, 0.6634], ["B", 0.3208, 0.7148, 0.4619], ["Ba", 0.0836, 0.7901, 0.4633], ["B", 0.9323, 0.7094, 0.3678], ["B", 0.3293, 0.3741, 0.8916], ["O", 0.3349, 0.1031, 0.8372], ["O", 0.0168, 0.5973, 0.8447], ["O", 0.5039, 0.086, 0.4537], ["O", 0.4532, 0.7614, 0.892], ["O", 0.6641, 0.1971, 0.2334], ["O", 0.6442, 0.7569, 0.6188], ["O", 0.0641, 0.7958, 0.3706], ["B", 0.9776, 0.6835, 0.8225], ["B", 0.8918, 0.4691, 0.3658], ["B", 0.5214, 0.7647, 0.8522], ["O", 0.1362, 0.6749, 0.5353], ["O", 0.1412, 0.8754, 0.2597], ["O", 0.6316, 0.3191, 0.3129], ["B", 0.0599, 0.3193, 0.6599], ["O", 0.6712, 0.3977, 0.2108], ["O", 0.4511, 0.7481, 0.8113], ["O", 0.0085, 0.3204, 0.6981], ["O", 0.3532, 0.2683, 0.8904], ["B", 0.6685, 0.9963, 0.4241], ["O", 0.5434, 0.7774, 0.2471], ["O", 0.3703, 0.6488, 0.4845], ["B", 0.5449, 0.1011, 0.409], ["Ba", 0.4034, 0.1137, 0.2856], ["O", 0.4129, 0.3383, 0.5249], ["O", 0.95, 0.4225, 0.328], ["O", 0.8803, 0.5834, 0.3453], ["O", 0.6469, 0.0001, 0.2684], ["Ba", 0.3368, 0.9282, 0.7875], ["O", 0.4167, 0.7681, 0.7342], ["O", 0.4703, 0.1704, 0.5412], ["B", 0.5229, 0.883, 0.2623], ["O", 0.8582, 0.4123, 0.2528], ["B", 0.7402, 0.8208, 0.652], ["O", 0.269, 0.7868, 0.6015], ["O", 0.2129, 0.4834, 0.366], ["O", 0.9855, 0.9199, 0.2161], ["O", 0.9893, 0.5214, 0.4033], ["O", 0.0119, 0.6672, 0.7071], ["O", 0.3914, 0.3812, 0.7987], ["Ba", 0.5951, 0.3226, 0.8259], ["B", 0.6464, 0.2945, 0.3571], ["B", 0.7121, 0.1339, 0.2635], ["O", 0.4651, 0.2812, 0.6757], ["O", 0.0342, 0.4003, 0.8581], ["O", 0.3165, 0.6283, 0.2221], ["O", 0.832, 0.3827, 0.6228], ["B", 0.4996, 0.678, 0.6211], ["O", 0.8728, 0.9075, 0.559], ["B", 0.093, 0.5242, 0.4268], ["O", 0.134, 0.0931, 0.8666], ["Ba", 0.6079, 0.7432, 0.5163], ["O", 0.6052, 0.0701, 0.8225], ["O", 0.4863, 0.5615, 0.2231], ["O", 0.6451, 0.7127, 0.4255], ["Ba", 0.2045, 0.4815, 0.5456], ["O", 0.1981, 0.3498, 0.8851], ["B", 0.3491, 0.5475, 0.3548], ["B", 0.3083, 0.3696, 0.3007], ["O", 0.6465, 0.7797, 0.853], ["O", 0.8341, 0.7379, 0.3844], ["B", 0.947, 0.9555, 0.5184], ["O", 0.6932, 0.4939, 0.7565], ["O", 0.798, 0.0237, 0.4159], ["O", 0.853, 0.3828, 0.8116], ["O", 0.8706, 0.9488, 0.4803], ["O", 0.4142, 0.8754, 0.6662], ["O", 0.7938, 0.7344, 0.7516], ["O", 0.708, 0.8283, 0.6973], ["O", 0.2391, 0.57, 0.8957], ["B", 0.14, 0.3451, 0.3561], ["O", 0.8246, 0.2115, 0.2898], ["B", 0.7707, 0.613, 0.7749], ["B", 0.1608, 0.9962, 0.5568], ["O", 0.0706, 0.9431, 0.5986], ["O", 0.4032, 0.871, 0.2708], ["B", 0.7089, 0.0642, 0.8109], ["B", 0.542, 0.6093, 0.3999], ["B", 0.8099, 0.3879, 0.5801], ["B", 0.3798, 0.2207, 0.5437], ["B", 0.4896, 0.9645, 0.4786], ["B", 0.0706, 0.7932, 0.7094], ["O", 0.5326, 0.187, 0.743], ["O", 0.2042, 0.2052, 0.7491], ["B", 0.2023, 0.7865, 0.5601], ["B", 0.4242, 0.7723, 0.6857], ["O", 0.7617, 0.3625, 0.3833], ["O", 0.0806, 0.4117, 0.4506], ["O", 0.1792, 0.2937, 0.3205], ["O", 0.4391, 0.497, 0.9007], ["B", 0.889, 0.7961, 0.2211], ["B", 0.8775, 0.3488, 0.2913], ["Ba", 0.2136, 0.1498, 0.658], ["B", 0.2989, 0.2954, 0.7737], ["O", 0.9834, 0.1799, 0.4626], ["B", 0.4812, 0.732, 0.7663], ["O", 0.1348, 0.9214, 0.7131], ["O", 0.5708, 0.6904, 0.7586], ["B", 0.3136, 0.7047, 0.8869], ["O", 0.875, 0.8816, 0.6412], ["O", 0.5403, 0.4952, 0.3903], ["B", 0.2752, 0.1501, 0.8639], ["O", 0.2188, 0.083, 0.2208], ["O", 0.4926, 0.9761, 0.5286], ["B", 0.763, 0.6998, 0.4264], ["O", 0.2605, 0.7811, 0.8735], ["Ba", 0.636, 0.5426, 0.3032], ["B", 0.4621, 0.0527, 0.5565], ["B", 0.3755, 0.894, 0.6221], ["O", 0.4353, 0.6148, 0.5837], ["O", 0.2149, 0.9099, 0.5454], ["O", 0.6082, 0.9483, 0.4659], ["B", 0.69, 0.7479, 0.7349], ["O", 0.5311, 0.191, 0.3804], ["Ba", 0.8405, 0.406, 0.7145], ["O", 0.7993, 0.6784, 0.2275], ["O", 0.3686, 0.3227, 0.2744], ["O", 0.0708, 0.8065, 0.8097], ["O", 0.3809, 0.5089, 0.3138], ["O", 0.257, 0.1354, 0.5668], ["H", 0.726, 0.4956, 0.2095], ["H", 0.4173, 0.4671, 0.2254], ["H", 0.3181, 0.7132, 0.2281], ["H", 0.1908, 0.1436, 0.2087], ["H", 0.1135, 0.1576, 0.881], ["H", 0.6769, 0.7773, 0.884], ["H", 0.4156, 0.5662, 0.9058], ["H", 0.1632, 0.7206, 0.8663]]}, "structure_after_r2scan": {"lattice_angstrom": [[11.424, 0.0, 0.0], [-5.712, 9.894, 0.0], [0.0, 0.0, 28.734]], "sites_fractional": [["W", 0.1169, 0.6433, 0.0584], ["Se", 0.7835, 0.3102, 0.0002], ["Se", 0.7847, 0.3103, 0.1161], ["W", 0.2837, 0.9772, 0.0579], ["Se", 0.9502, 0.643, 1.0], ["Se", 0.9503, 0.6441, 0.1162], ["W", 0.1166, 0.1437, 0.058], ["Se", 0.7824, 0.8102, 1.0], ["Se", 0.7835, 0.8099, 0.1163], ["W", 0.2831, 0.4773, 0.0588], ["Se", 0.9497, 0.1433, 0.0], ["Se", 0.9503, 0.1434, 0.1165], ["W", 0.4504, 0.8115, 0.0588], ["Se", 0.1168, 0.4764, 0.0004], ["Se", 0.1164, 0.4769, 0.1169], ["W", 0.4506, 0.3104, 0.0583], ["Se", 0.1169, 0.9772, 0.9996], ["Se", 0.1163, 0.9764, 0.1153], ["W", 0.6166, 0.6434, 0.0584], ["Se", 0.284, 0.3114, 0.0004], ["Se", 0.2834, 0.3098, 0.1166], ["W", 0.7832, 0.977, 0.0584], ["Se", 0.4496, 0.6449, 0.0013], ["Se", 0.4507, 0.6446, 0.1167], ["W", 0.6169, 0.1436, 0.0585], ["Se", 0.2839, 0.81, 0.0003], ["Se", 0.2829, 0.8108, 0.1167], ["W", 0.7832, 0.4769, 0.0583], ["Se", 0.4507, 0.1441, 1.0], ["Se", 0.4497, 0.1432, 0.1165], ["W", 0.9498, 0.8101, 0.0577], ["Se", 0.6167, 0.4769, 0.0], ["Se", 0.6167, 0.4772, 0.1164], ["W", 0.9507, 0.3103, 0.0583], ["Se", 0.6166, 0.9771, 0.0003], ["Se", 0.6174, 0.9777, 0.117], ["Ba", 0.1729, 0.7027, 0.3345], ["Ba", 0.6001, 0.3709, 0.4672], ["B", 0.5378, 0.2743, 0.7044], ["B", 0.8801, 0.0371, 0.4519], ["O", 0.8624, 0.6655, 0.8053], ["O", 0.2016, 0.6353, 0.4356], ["O", 0.0617, 0.9508, 0.5136], ["O", 0.3633, 0.8387, 0.4634], ["B", 0.0352, 0.2699, 0.433], ["O", 0.5994, 0.0202, 0.3915], ["B", 0.9424, 0.9227, 0.6], ["B", 0.1785, 0.49, 0.8744], ["O", 0.7732, 0.6488, 0.4635], ["O", 0.1238, 0.2792, 0.6221], ["B", 0.4495, 0.6431, 0.2397], ["O", 0.8247, 0.0794, 0.7902], ["B", 0.7272, 0.2894, 0.2351], ["Ba", 0.0203, 0.0259, 0.7774], ["O", 0.8134, 0.4587, 0.5281], ["O", 0.0399, 0.2426, 0.3871], ["O", 0.4386, 0.0333, 0.6035], ["O", 0.4329, 0.637, 0.3787], ["B", 0.9927, 0.501, 0.8261], ["B", 0.1132, 0.912, 0.2413], ["O", 0.4493, 0.696, 0.6658], ["B", 0.3232, 0.7037, 0.4633], ["Ba", 0.0385, 0.7191, 0.4778], ["B", 0.9164, 0.6919, 0.3753], ["B", 0.3594, 0.4275, 0.8879], ["O", 0.3741, 0.1547, 0.8335], ["O", 0.044, 0.6403, 0.8346], ["O", 0.4967, 0.0754, 0.4537], ["O", 0.4624, 0.8008, 0.8958], ["O", 0.6664, 0.1503, 0.2421], ["O", 0.6498, 0.7854, 0.6187], ["O", 0.0427, 0.7748, 0.3883], ["B", 0.0017, 0.7244, 0.813], ["B", 0.8929, 0.4555, 0.3674], ["B", 0.5436, 0.8196, 0.858], ["O", 0.1583, 0.6538, 0.5437], ["O", 0.1506, 0.8535, 0.2719], ["O", 0.6381, 0.3058, 0.3127], ["B", 0.0501, 0.2812, 0.6548], ["O", 0.6528, 0.3318, 0.2108], ["O", 0.4819, 0.8013, 0.815], ["O", 0.9795, 0.28, 0.6881], ["O", 0.387, 0.3253, 0.8828], ["B", 0.6631, 0.9861, 0.4253], ["O", 0.5475, 0.7502, 0.2642], ["O", 0.3768, 0.6382, 0.484], ["B", 0.5386, 0.0886, 0.4093], ["Ba", 0.415, 0.0982, 0.2787], ["O", 0.3874, 0.3249, 0.5209], ["O", 0.9542, 0.4215, 0.3277], ["O", 0.8772, 0.5707, 0.3513], ["O", 0.6606, 0.9729, 0.2873], ["Ba", 0.3655, 0.9707, 0.7866], ["O", 0.449, 0.8046, 0.7365], ["O", 0.4653, 0.1714, 0.5376], ["B", 0.5339, 0.8598, 0.2799], ["O", 0.854, 0.3758, 0.2519], ["B", 0.7457, 0.8542, 0.6517], ["O", 0.2902, 0.7924, 0.6065], ["O", 0.2067, 0.4633, 0.3656], ["O", 0.98, 0.852, 0.2204], ["O", 0.9903, 0.4995, 0.4057], ["O", 0.0471, 0.6914, 0.7092], ["O", 0.4265, 0.4155, 0.7852], ["Ba", 0.6327, 0.3693, 0.8186], ["B", 0.649, 0.2798, 0.3569], ["B", 0.7211, 0.1039, 0.2765], ["O", 0.5095, 0.3161, 0.6683], ["O", 0.0682, 0.4478, 0.8479], ["O", 0.3263, 0.6298, 0.2295], ["O", 0.8639, 0.4313, 0.6117], ["B", 0.5071, 0.6913, 0.6237], ["O", 0.877, 0.9253, 0.5597], ["B", 0.0979, 0.5068, 0.4281], ["O", 0.1708, 0.1545, 0.8535], ["Ba", 0.6116, 0.7452, 0.5184], ["O", 0.6367, 0.1159, 0.819], ["O", 0.4864, 0.5516, 0.2246], ["O", 0.632, 0.7168, 0.4239], ["Ba", 0.2272, 0.4532, 0.5446], ["O", 0.229, 0.4027, 0.8798], ["B", 0.342, 0.5302, 0.3533], ["B", 0.3074, 0.3454, 0.3031], ["O", 0.6735, 0.8497, 0.8627], ["O", 0.809, 0.7171, 0.3823], ["B", 0.9417, 0.9423, 0.5174], ["O", 0.7239, 0.5287, 0.7434], ["O", 0.793, 0.0163, 0.4167], ["O", 0.8882, 0.4247, 0.7997], ["O", 0.8645, 0.933, 0.4793], ["O", 0.4457, 0.9055, 0.6668], ["O", 0.8184, 0.7694, 0.7401], ["O", 0.7091, 0.8639, 0.6964], ["O", 0.2446, 0.6111, 0.8983], ["B", 0.1356, 0.3243, 0.356], ["O", 0.8336, 0.1967, 0.3], ["B", 0.7986, 0.6476, 0.7623], ["B", 0.1488, 0.9696, 0.5555], ["O", 0.0651, 0.9341, 0.5989], ["O", 0.4159, 0.8542, 0.2865], ["B", 0.7347, 0.1028, 0.805], ["B", 0.5268, 0.6084, 0.401], ["B", 0.8386, 0.4446, 0.5701], ["B", 0.3636, 0.2074, 0.538], ["B", 0.485, 0.9567, 0.4797], ["B", 0.1081, 0.8176, 0.7082], ["O", 0.5622, 0.223, 0.7394], ["O", 0.2379, 0.2341, 0.7373], ["B", 0.2139, 0.7712, 0.5655], ["B", 0.4505, 0.8004, 0.6881], ["O", 0.7628, 0.3458, 0.3842], ["O", 0.0909, 0.3968, 0.4516], ["O", 0.1759, 0.2715, 0.3214], ["O", 0.4654, 0.5492, 0.9007], ["B", 0.8831, 0.7285, 0.2232], ["B", 0.8813, 0.3328, 0.2938], ["Ba", 0.2599, 0.1549, 0.6502], ["B", 0.3332, 0.3275, 0.7611], ["O", 0.9814, 0.1643, 0.4637], ["B", 0.5172, 0.7815, 0.7712], ["O", 0.176, 0.9463, 0.7085], ["O", 0.6135, 0.7469, 0.7663], ["B", 0.3242, 0.7452, 0.8883], ["O", 0.8809, 0.9123, 0.642], ["O", 0.5221, 0.4901, 0.3963], ["B", 0.3116, 0.2074, 0.8559], ["O", 0.1985, 0.0416, 0.2248], ["O", 0.4875, 0.9745, 0.5299], ["B", 0.7434, 0.6937, 0.4249], ["O", 0.2759, 0.8225, 0.871], ["Ba", 0.631, 0.5278, 0.3066], ["B", 0.4597, 0.0565, 0.5555], ["B", 0.3911, 0.9088, 0.624], ["O", 0.4451, 0.6105, 0.5888], ["O", 0.2023, 0.8812, 0.5486], ["O", 0.6077, 0.9462, 0.4684], ["B", 0.7129, 0.7907, 0.7335], ["O", 0.5306, 0.1814, 0.3805], ["Ba", 0.8693, 0.4314, 0.7051], ["O", 0.7863, 0.613, 0.2269], ["O", 0.3731, 0.2983, 0.2803], ["O", 0.0917, 0.8515, 0.8032], ["O", 0.3771, 0.4865, 0.3146], ["O", 0.2428, 0.1138, 0.5594], ["H", 0.6998, 0.4299, 0.2081], ["H", 0.4123, 0.4673, 0.2137], ["H", 0.3276, 0.7098, 0.2427], ["H", 0.1555, 0.0811, 0.2071], ["H", 0.1488, 0.2185, 0.8676], ["H", 0.697, 0.8459, 0.8946], ["H", 0.4406, 0.6163, 0.9084], ["H", 0.1804, 0.7616, 0.8618]]}, "definitions": "The barrier for holes is the channel's valence edge less the insulator's, and that for electrons is the insulator's conduction edge less the channel's. By our own rule, the glass's valence edge passes over one filled level for every 20 anions, which in oxides usually puts it 0.2 to 0.7 eV under the highest, and with nitrogen can put it further. Its conduction edge passes over up to as many empty levels that are spread over fewer than ten atoms.", "run_times": ["r²SCAN and HSE06 on the channel in our DFT code, 2 runs (3 to 12 atoms): 24 to 45 s each on 16 vCPUs (AMD EPYC, Intel Xeon).", "melt, quench and vibrations of the glass with PET-MAD, 6 runs (120 atoms): 1,248 to 2,331 s each on 4 vCPUs (AMD EPYC, Intel Xeon).", "r²SCAN relaxation of the glass in our DFT code, 6 runs (120 atoms): 449 to 1,392 s each on 16 vCPUs (AMD EPYC, Intel Xeon).", "levels of the glass in our DFT code, once with HSE06 and twice with dielectric-dependent PBE0, 6 runs (120 atoms): 232 to 1,377 s each on 16 vCPUs (AMD EPYC, Intel Xeon).", "melt and quench of the film with PET-MAD, 16 runs (156 atoms): 1,257 to 3,129 s each on 4 vCPUs (AMD EPYC, Intel Xeon).", "relaxation of the sheet on the film with PET-MAD and D3, 16 runs (192 atoms): 306 to 1,503 s each on 4 vCPUs (AMD EPYC, Intel Xeon).", "r²SCAN+rVV10 relaxation of the stack in our DFT code, 16 runs (192 atoms): 70 to 248 s each on 16 vCPUs (AMD EPYC, Intel Xeon)."]}